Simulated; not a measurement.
{"property": "adsorption energy", "adsorbate": "CoCp(CO)2", "adsorbate_name": "dicarbonyl(cyclopentadienyl)cobalt", "adsorbate_formula": "C7H5CoO2", "surface": "W(110), with half a layer of O in threefold hollows (2×1)", "series": ["Adsorption of CoCp(CO)2 on metals with adsorbed O, changing the metal, with its usual cover of O"], "definition": "The energy of the slab with one adsorbate, less those of the relaxed clean slab and the free adsorbate, so that a negative one means binding. It has no zero-point, thermal or spin–orbit term.", "method": "Plane-wave PAW DFT, with a dipole correction and Gaussian smearing of 0.2 eV, extrapolated to none. r²SCAN+rVV10 relaxed the slabs at a cutoff of 570 eV with a Γ-centred 3×3 mesh. rev-vdW-DF2 and vdW-DF2 each relaxed the lowest structure and its references again, with no search of its own (so a looser form may be lower in it) and with the slab scaled to its own lattice, at 510 eV (570 for vdW-DF2). The free adsorbate is in a box, at Γ with 0.01 eV of smearing, relaxed from a conformer that the learned potential OrbMol chose. The DFT code's cutoffs are the middle of a smooth edge, and its single points have its search for lower electronic states. The slab's runs have no spin, and that with the adsorbate was tested for a magnetic state.", "slab": "The slab was cut from the bulk crystal, with 4 atomic layers. The lowest 2 are held at the bulk's places. Its cell has 64 W and 8 O, and one adsorbate on one side, which is 0.88 per nm².", "search": "The learned potential PET-MAD with D3 and another learned potential proposed poses from 240 starts and 48 further moves. DFT took a few steps in 16 trials, and went on to relax 6. The search was for the whole molecule, and didn't look for its reactions, whose products may lie much lower. A further search with PET-MAD, from 80 more starts, let the molecule's ligands slip on its metal, and DFT's trials include its best whole poses. Starts were put in contact, so a barrier may lie between the gas and a structure here.", "known_errors": "This sort of face wasn't checked against measurements. On others r²SCAN+rVV10 mostly bound small adsorbates too strongly, with mean errors of 23% for atoms, radicals and CO on bare metals, 31% for other molecules there and 41% on bare conducting compounds. Against the RPA on its own structures, on Cu, Ru, Mo and TiN, r²SCAN+rVV10 bound molecules more strongly by 0.42 eV on average (44%, in 38 cases), and atoms and radicals by 0.45 eV (12%, in 17). rev-vdW-DF2 did so by 21% and 13%. In 70 random cases, two searches that were at least as thorough as this one differed by over 0.05 eV in five (by up to 1.2 eV, or about 50%), and in a sixth only one of them found a minimum with the molecule whole. So a lower structure is missed in a few per cent or more. In 25 cases, 1.3 to 2 times the area moved the energy by 0.02 eV on average (1%), and 0.19 at most. On ten metallic faces two more held layers moved CO's and O's energies by 0.06 eV on average (2%), and by 0.13 at most.", "adsorption_energy_eV": {"r²SCAN+rVV10": -2.05, "rev-vdW-DF2": -1.69, "vdW-DF2": -0.22}, "agreement": "The 3 functionals agree on the sign. They span 1.83 eV, or 89% of r²SCAN+rVV10's value.", "lower_product_from_another_start": {"about": "So in r²SCAN+rVV10 the whole adsorbate is at best metastable. The barrier to this wasn't calculated and may be high, and other products may lie lower.", "binding": "It is split into C6H5CoO (bonded to the surface's W) and CO (bonded to the surface's W). Within the adsorbate 1 Co–C bond opened.", "energy_from_the_same_zero_eV": {"r²SCAN+rVV10": -2.16, "rev-vdW-DF2": -1.81, "vdW-DF2": -0.44}}, "in_r²SCAN+rVV10": {"geometry": {"about": "A bond here is a distance within 0.4 Å of the sum of two covalent radii, or 0.3 Å with H.", "binding": "2 of its C are each bonded to 3 W of the surface; 1 of its O is bonded to 2 W of the surface; 1 of its O is bonded to 1 W of the surface.", "bonds_to_the_surface": {"adsorbate C (which had bonds to 1 Co and 1 O) to surface W (which had 1 O among its neighbours)": {"ang": [2.2, 2.21, 2.25, 2.28], "bond_index_ICOBI": [0.52, 0.5, 0.32, 0.31]}, "adsorbate O (which had bonds to 1 C) to surface W (which had 1 O among its neighbours)": {"ang": [2.13, 2.19], "bond_index_ICOBI": [0.34, 0.32]}, "adsorbate C (which had bonds to 1 Co and 1 O) to surface W (which had 2 O among its neighbours)": {"ang": [2.23, 2.67], "bond_index_ICOBI": [0.47, 0.14]}, "adsorbate O (which had bonds to 1 C) to surface W (which had 2 O among its neighbours)": {"ang": [2.27], "bond_index_ICOBI": [0.29]}}, "height_of_its_lowest_C_over_the_outermost_O_ang": 0.3, "its_most_changed_bonds_free_and_adsorbed_ang": {"C–O": [[1.15, 1.352], [1.15, 1.253]], "Co–C": [[1.714, 1.825], [1.716, 1.804], [2.091, 2.056], [2.052, 2.073]], "C–C": [[1.437, 1.416], [1.441, 1.423], [1.405, 1.423], [1.423, 1.432]]}, "largest_move_in_the_slab_but_for_H_ang": {"W": 0.22}, "shortest_distance_to_its_periodic_images_ang": 5.59}, "parts_of_the_energy_eV": {"straining_the_slab": 0.75, "straining_the_adsorbate": 3.59, "between_its_periodic_images_without_the_slab": 0.01, "joining_the_two_in_those_shapes": -6.4}, "rVV10's_term_within_the_whole_eV": -0.9, "bader_charges_e": {"net_on_the_adsorbate's_atoms": -1.56, "at_its_closest_bonds_before_and_after": {"surface W (which had 1 O among its neighbours)": [0.39, 0.94], "adsorbate O (which had bonds to 1 C)": [-1.19, -1.12], "adsorbate C (which had bonds to 1 Co and 1 O)": [0.97, 0.22], "surface W (which had 2 O among its neighbours)": [0.64, 0.78]}}, "dipole_of_the_free_adsorbate_debye": 3.1, "work_function_clean_and_covered_eV": [5.13, 4.3], "d_band_centre_of_the_clean_site_from_the_fermi_level_eV": {"W": -0.18}, "other_relaxed_structures": [{"binding": "1 of its C is bonded to 3 W of the surface; 1 of its O is bonded to 2 W of the surface; its Co is bonded to 1 W of the surface.", "closest_bonds": ["adsorbate C (which had bonds to 1 Co and 1 O) to surface W (which had 1 O among its neighbours), 2.06 Å", "adsorbate O (which had bonds to 1 C) to surface W (which had 1 O among its neighbours), 2.23 Å"], "energy_from_the_same_zero_eV": -1.36}], "structure": {"about": "In Å, from the slab's nearest atom, with z along the outward normal.", "cell_ang": [[10.951, 0.0, 0.0], [-3.65, 10.325, 0.0], [0.0, 0.0, 29.0]], "adsorbate": ["Co -0.35 -2.94 2.65", "C 0.28 -3.55 4.51", "C 0.01 -2.16 4.54", "C -1.36 -1.98 4.20", "C -1.94 -3.26 3.97", "C -0.93 -4.23 4.16", "H 1.24 -4.02 4.66", "H 0.73 -1.37 4.72", "H -1.86 -1.03 4.06", "H -2.94 -3.44 3.63", "H -1.04 -5.30 4.00", "C -0.58 -1.54 1.53", "O -1.12 -0.33 1.78", "C 0.73 -4.16 1.82", "O 1.22 -5.23 2.23"], "nearest_atoms_of_the_slab": ["W 0.00 0.00 0.00", "W 1.79 -5.22 0.11", "W 0.84 -2.63 0.23", "W -1.80 -2.78 0.13", "W -2.64 -0.13 0.12", "O 3.39 -4.31 1.23", "W -0.89 -5.34 0.06", "O -2.37 -4.51 1.22", "O -3.28 -1.84 1.23", "O 1.48 0.83 1.23", "O 2.47 -1.71 1.28", "O -4.08 0.79 1.24", "O -1.33 -6.99 1.21", "W -0.92 2.57 0.01", "O 4.14 -6.96 1.21", "W 0.09 -7.91 0.07", "W -0.85 -1.40 -2.15", "W 3.72 -2.71 0.05"]}}, "as_the_other_functionals_relaxed_it": {"rev-vdW-DF2": {"lattice_longer_by_percent": 0.3, "bond_from_its_C_to_W_ang": 2.21}, "vdW-DF2": {"lattice_longer_by_percent": 2.7, "binding": "2 of its C are each bonded to 2 W of the surface; 2 of its O are each bonded to 1 W of the surface.", "bond_from_its_C_to_W_ang": 2.26}}, "orbital_levels_from_the_vacuum_eV": {"about": "An empty level within 1.2 eV of the vacuum is left out.", "r²SCAN+rVV10": {"free_adsorbate": {"highest_filled": -5.24, "lowest_empty": -2.22}}}, "runs_below": "They are those on the slab with its adsorbate, and any that ran out of memory. The references' had like inputs, and are left out with their warnings. The first steps were stopped after six on purpose, which the DFT code can call a failure.", "run_times": ["relaxations with a learned potential, and not DFT (87 atoms): 36 s on one shared H100.", "search for poses with the learned potential PET-MAD-S 1.6.0 and D3, 2 runs (87 atoms): 693 to 722 s each on 16 vCPUs (Intel Xeon).", "r²SCAN+rVV10 first steps from several poses in the DFT code, 5 runs (87 atoms): 1,211 to 3,125 s each on 8 vCPUs (AMD EPYC, Intel Xeon).", "r²SCAN+rVV10 relaxation, 7 runs (87 atoms): 1,284 to 3,921 s each on 8 vCPUs (AMD EPYC, Intel Xeon).", "r²SCAN+rVV10 single point, 4 runs (87 atoms): 296 to 2,367 s each on 16 vCPUs (AMD EPYC, Intel Xeon).", "run in the DFT code that needed more memory, 3 runs: 216 to 581 s each on 8 vCPUs (Intel Xeon).", "rev-vdW-DF2 relaxation, 2 runs (87 atoms): 1,975 to 4,386 s each on 8 vCPUs (Intel Xeon).", "rev-vdW-DF2 single point, 2 runs (87 atoms): 121 to 155 s each on 16 vCPUs (Intel Xeon).", "vdW-DF2 relaxation, 2 runs (87 atoms): 749 to 1,418 s each on 16 vCPUs (AMD EPYC, Intel Xeon).", "vdW-DF2 single point, 2 runs (87 atoms): 98 to 138 s each on 16 vCPUs (AMD EPYC, Intel Xeon)."]}